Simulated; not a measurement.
{"formula": "AlSiTe", "space_group": "R-3m", "property": "core-level binding energy in X-ray photoemission", "of": {"line": "Si 2p3/2"}, "method": {"name": "HSE06 without the valence electrons' spin–orbit coupling, with a core electron taken out of one atom in a supercell of 54 atoms, and the valence electrons relaxed (ΔSCF)", "program": "dft", "known_error": "In our tests without moments, this calculation in HSE06 missed 25 measured lines of B to Ti by 0.45 eV on average, mostly on the low side."}, "notes": ["The hole leaves the supercell charged. The DFT code adds 0.22 eV for its periodic images, with the electrons' permittivity of 6.8 to 8.9 that it gives in r²SCAN.", "Counted from the valence band's top, an energy tells as much of that top as of the atom's charge, and a spectrum that is counted from the Fermi level would lie higher.", "If the valence band's top is mainly of the p states of Te, spin–orbit coupling would raise it, and the energy with it, by tenths of an eV.", "The energies are the calculation's own, with no measured line to set their scale. In the supercell, the DFT code's search for a lower state of the electrons was off. Satellites, vibrations and surfaces are left out.", "The remaining notes are on the crystal's structure and ground state.", "Without spin–orbit coupling, a narrow gap in r²SCAN+rVV10 of a compound of Sb, Te, Hg or Tl can be too wide as well as too narrow."], "structure": {"cell": {"a": 3.993, "c": 35.346}, "sites": [["Al", "6c", 0, 0, 0.2458], ["Si", "6c", 0, 0, 0.177], ["Te", "6c", 0, 0, 0.3842]], "relaxed_in": "r²SCAN+rVV10", "starting_structure": "a calculated one, made by putting other elements into a structure from the Materials Project or the Crystallography Open Database and relaxing it with the learned potential PET-OMat"}, "values": {"binding_energy_from_the_valence_band_top_eV": 99.05, "counted_from": "the valence band's top"}, "ground_state": {"method": "r²SCAN+rVV10", "program": "dft", "energy_above_hull_meV_per_atom": 0, "magnetic_order": "none"}, "notes_on_the_results": {"notes": ["The same calculation in plain r²SCAN gives 100.91 eV. Part of that difference is the core's own, and alike in all of the element's crystals."]}, "run_times": {"this_property": ["HSE06 single point (6 atoms, 54 k-points): 10 s on 16 vCPUs (AMD EPYC).", "r²SCAN DFPT permittivity and Born charges with their ground state (6 atoms, 196 k-points, further k-points of its own for the field's response): 19 s on 16 vCPUs (AMD EPYC).", "pydefect, image-charge correction: 2 s on 4 vCPUs (AMD EPYC).", "HSE06 ΔSCF core-level binding energy from a ground state and a spin-polarised core-hole run (54 atoms, 6 k-points): 13 min on 32 vCPUs (Intel Xeon).", "r²SCAN+rVV10 single point (6 atoms, 54 k-points): 6 s on 4 vCPUs (AMD EPYC).", "r²SCAN single point (6 atoms, 54 k-points): 6 s on 4 vCPUs (AMD EPYC).", "r²SCAN ΔSCF core-level binding energy from a ground state and a spin-polarised core-hole run (54 atoms, 6 k-points): 87 s on 16 vCPUs (AMD EPYC).", "Together these used 7.5 vCPU-hours."]}}